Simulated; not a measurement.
{"formula": "Lu2In", "space_group": "P6_3/mmc", "property": "magnetic ordering temperature, exchange couplings and magnons", "method": {"name": "r²SCAN linear response, with a classical Monte Carlo", "program": "The DFT code and UppASD 6.0.2"}, "notes": ["The spins are turned slightly, with all the electrons free to relax, and the energy is mapped on E = −Σ J e·e over pairs of unit vectors, so a positive J favours parallel spins.", "The Curie–Weiss temperature is much rougher than an ordering temperature, and can have the wrong sign where couplings compete.", "A coupling's neighbours are the number of such pairs that an atom of its first site has, on average.", "An element's sites are numbered as they come in the structure."], "caution": "Some of these results are doubtful; see the notes after them.", "structure": {"cell": {"a": 5.237, "c": 6.556}, "sites": [["Lu", "2a", 0, 0, 0], ["Lu", "2c", "1/3", "2/3", 0.25], ["In", "2d", "1/3", "2/3", 0.75]], "relaxed_in": "r²SCAN", "starting_structure": "a calculated one from the Materials Project"}, "values": {"curie_temperature_K": 27, "mean_field_temperature_K": 49, "curie_weiss_temperature_K": 43, "model_keeps_the_order": true, "magnon_bandwidth_meV": 284, "mean_spins_with_what_they_induce_μB": {"Lu1": 0.25, "Lu2": 0.16}, "chief_couplings": [{"pair": "Lu1–Lu1", "distance_Å": 3.28, "neighbours": 2, "J_meV": 3.42}, {"pair": "Lu1–Lu1", "distance_Å": 6.18, "neighbours": 12, "J_meV": -0.24}, {"pair": "Lu1–Lu1", "distance_Å": 6.56, "neighbours": 2, "J_meV": -2.12}, {"pair": "Lu1–Lu1", "distance_Å": 9.83, "neighbours": 2, "J_meV": 0.99}, {"pair": "Lu1–Lu2", "distance_Å": 3.44, "neighbours": 6, "J_meV": 2.22}, {"pair": "Lu1–Lu2", "distance_Å": 6.27, "neighbours": 6, "J_meV": -0.19}, {"pair": "Lu2–Lu2", "distance_Å": 5.24, "neighbours": 6, "J_meV": -0.46}]}, "ground_state": {"method": "r²SCAN", "program": "dft", "energy_above_hull_meV_per_atom": 0, "magnetic_order": "ferromagnetic", "kind_of_order_is_decided_in_this_method": false}, "notes_on_the_results": {"notes": ["No d or f shell in it has a moment of over 0.25 μB, so the model takes the atoms with the largest moments for its spins. Such moments needn't act as rigid spins, so its temperatures may be far off.", "In this calculation it is a metal.", "All of one atom's couplings add up to: Lu1 +12.8, Lu2 +12.3 meV. The model fades them out between 12 and 24 Å, and each sum is of the faded ones, though the chief couplings are given whole.", "In the model this order is stable against every small turn, so no spiral, canting or other order lies lower.", "Moments this small change their size as they turn, which the model leaves out, so the temperatures may be wrong by a factor of two or more. Couplings that oppose this order cancel 53% of those that favour it. The Monte Carlo's figure is sensitive to errors in that share.", "The magnons are from linear spin-wave theory without anisotropy, and the stiffness D of ħω = Dq² is 170 meV Å², the geometric mean of three principal values that run from 130 to 190. That is an exchange stiffness A of 0.36 pJ/m. But the long waves depend too much on distant couplings for that to be given as a value. The higher magnons would be broadened by the electrons' spin flips. The model holds these small moments at a fixed size, so its magnons may be far off.", "The response is on a k-mesh of 800 points, with a smearing of 0.1 eV.", "A metal's distant couplings converge slowly. In our test on 142 metals of up to 16 atoms, by the force theorem, a k-mesh 1.5 times as fine, with the couplings faded out by 36 Å, changed the mean-field temperature by a median 1%. It changed those stiffnesses and magnon speeds that we would give as values by a median 3%, and one in ten by over 14%, and it reversed the order's stability against small turns in 9 of the metals.", "The remaining notes are on the crystal's structure and ground state.", "The magnetic order is undecided, since the lowest states are too close to rank with confidence. DFT often gives a metal weak moments that the real one lacks, so this one's may not be real."]}, "run_times": {"this_property": ["r²SCAN single point (6 atoms, 100 k-points, spin-polarised, light settings): 9 s on 4 vCPUs (AMD EPYC).", "r²SCAN single point with exchange couplings (6 atoms, 800 k-points, spin-polarised): 15 min on 16 vCPUs (Intel Xeon).", "UppASD, classical Heisenberg Monte Carlo temperature scan with the model's ground state and spin waves (4 spins and 2,948 couplings per cell, supercells of some thousands of spins): 5.7 min on 4 vCPUs (Intel Xeon).", "Together these used 4.4 vCPU-hours."]}}